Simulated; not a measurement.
{"formula": "Ac2ZnFeO6", "space_group": "C2/m", "property": "orbital make-up of the electronic states", "method": {"name": "r²SCAN+U (U = 2.5 eV on Fe), with Löwdin's projections of the states", "program": "our DFT code", "known_error": "In our tests on eleven compounds of Cr to Ni, VASP's U, which acts on other orbitals than our DFT code's, gave the d states 1 to 9 points more of the valence edge, in one made the lowest empty state another band's, and moved the d states' centre up by up to 0.4 eV and the anion's p down by up to 0.6 in the five where those were compared, while another choice of orbitals often changes a share by 10 to 60% of itself."}, "notes": ["Our DFT code projects the states on free atoms' orbitals, made orthogonal by Löwdin's method, and our own script averages over energy, so counts and shares are approximate.", "A shell's centre is the mean energy of the middle 80% of its filled states, over all its element's atoms, and its marks are the means around their 10% and 90% points. Its count includes its share of the bonds, so a formally empty shell has one too.", "What a shell has below the lowest energy that is counted, as in the 2s bands of N, O and F, is left out, so its count can be short.", "In our tests against measurement (in arXiv:1505.05245 and arXiv:2007.11150), r²SCAN put the d states of Zn and Cd 1.6 to 3.2 eV too high.", "Energies are from the Fermi level, and states are counted down to −12 eV, or −17 for Zn 3d. A shell may have gaps between its marks, so its centre is a mean and needn't be a level. Weight in a distant band can pull a mark far out, and the centre too.", "The U lowers the filled states of the shell that it acts on and raises the empty ones, so these figures depend on its size.", "Densities of states are of both spins, and are converged to about 5%, except beside narrow peaks and in dips. Those at the Fermi level are averaged over about 0.1 eV, so beside a steep edge they take in its tail.", "The rest of the states lies in shells that aren't named, such as most elements' outer s, or in no orbital, as between the atoms. Most metals' empty p shells aren't projected on, so their neighbours' counts and shares take in part of that weight.", "The d shell of Ac is wide enough to take in part of the neighbours' states, so its weight in the filled states and at the Fermi level can be too high.", "The f shell of Ac is empty in the free atom, so its count is mixed in from other states, and its weight in the filled states and at the Fermi level depends much on the projection.", "The values leave out spin–orbit coupling.", "The remaining notes are on the crystal's structure and ground state.", "r²SCAN+U can choose the wrong magnetic order, or give one to a crystal that really has none."], "caution": "The crystal's structure or ground state is in some doubt; see the notes after the results.", "values": {"filled_shells": {"Zn 3d": {"electrons_per_atom": 9.8, "centre_eV": -5.63, "lower_mark_eV": -6.5, "upper_mark_eV": -3.0}, "Fe 3d": {"electrons_per_atom": 5.6, "centre_eV": -6.14, "lower_mark_eV": -7.3, "upper_mark_eV": -2.5}, "Ac 6d": {"electrons_per_atom": 1.1, "centre_eV": -3.44, "lower_mark_eV": -5.9, "upper_mark_eV": -2.0}, "Ac 5f": {"electrons_per_atom": 0.4, "centre_eV": -3.17, "lower_mark_eV": -6.2, "upper_mark_eV": -1.6}, "O 2p": {"electrons_per_atom": 4.9, "centre_eV": -2.95, "lower_mark_eV": -5.9, "upper_mark_eV": -1.4}}, "states_at_the_fermi_level_per_eV_per_atom": 0.12, "mean_states_per_eV_per_atom_in_ranges_from_the_fermi_level": {"−1.5 to 0 eV": 0.29, "−0.3 to 0 eV": 0.12, "0 to 0.3 eV": 0.13, "0 to 1.5 eV": 0.067}, "shares_at_the_fermi_level_percent": {"O 2p": 72, "Fe 3d": 18, "Zn 3d": 5, "Ac 5f": 1, "Ac 6d": 1, "the rest": 4}, "states_at_the_fermi_level_per_eV_per_atom_of_its_element": {"Zn 3d": 0.058, "Fe 3d": 0.21, "Ac 6d": 0.004, "Ac 5f": 0.004, "O 2p": 0.14}}, "structure": {"cell": {"a": 9.72, "b": 5.599, "c": 5.644, "beta": 125.45}, "sites": [["Zn", "2a", 0, 0, 0], ["Fe", "2d", 0, 0.5, 0.5], ["Ac", "4i", 0.25, 0, 0.7488], ["O", "4i", 0.256, 0, 0.2137], ["O", "8j", 0.022, 0.2552, 0.2783]], "relaxed_in": "r²SCAN+U (U = 2.5 eV on Fe)", "starting_structure": "a calculated one from the Alexandria database"}, "ground_state": {"method": "r²SCAN+U", "program": "our DFT code", "energy_above_hull_meV_per_atom": 0, "magnetic_order": "ferromagnetic"}, "notes_on_the_results": {"notes": ["Within 1.5 eV of the Fermi level the density of states, per eV and atom and averaged over about 0.1 eV, is highest (0.94) at the lower end of that range. Within 1.5 eV of the Fermi level it is lowest (0.000) at +1.35 eV.", "The remaining notes are on the crystal's structure and ground state.", "The electrons with a U may settle in several states, and this is the lowest that a search found in this cell.", "The crystal comes out as a metal with its U, which suits insulators: a U favours moments, and an order of charges or orbitals that would open a gap can be missed."]}, "run_times": {"this_property": ["Our DFT code, r²SCAN+U single point with density of states (10 atoms, 9×9×9 k-mesh, 17×17×17 k-mesh for the density of states, spin-polarised): 4.9 min on 16 vCPUs (Intel Xeon)."]}}